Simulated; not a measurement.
{"formula": "Y6As2PTe3", "space_group": "C2/m", "property": "plasma frequency and Fermi velocity", "method": {"name": "r²SCAN+rVV10", "program": "The DFT code and BoltzTraP2 26.3.1", "known_error": "In our tests on 28 metals, its plasma frequencies missed the measured ones by 13% in the median and were mostly too high, most of all in the magnets Fe and FeSn, at 1.7 and 2.6 times the measured."}, "notes": ["BoltzTraP2 interpolated the bands from 13300 irreducible k-points. The sums over the Fermi surface are at 300 K, without spin–orbit coupling. The plasma frequency is Drude's, unscreened. All electrons are taken to have one mean free path λ, which isn't calculated. Correlations that make electrons heavier are left out."], "structure": {"cell": {"a": 18.505, "b": 4.156, "c": 8.522, "beta": 105.25}, "sites": [["Y", "4i", 0.1552, 0, 0.0963], ["Y", "4i", 0.173, 0, 0.5646], ["Y", "4i", 0.4944, 0, 0.7768], ["As", "4i", 0.3335, 0, 0.6675], ["P", "2a", 0, 0, 0], ["Te", "2c", 0, 0, 0.5], ["Te", "4i", 0.3317, 0, 0.1667]], "relaxed_in": "r²SCAN+rVV10", "starting_structure": "a calculated one from the Alexandria database"}, "values": {"plasma_frequency_eV": 3.21, "rms_fermi_velocity_1e5_m_per_s": 5.32, "resistivity_times_mean_free_path_1e-16_ohm_m2": 26.9, "lowest_plasma_frequency_eV": 2.38, "highest_plasma_frequency_eV": 3.72, "resistivity_times_mean_free_path_along_best_axis_1e-16_ohm_m2": 20.5, "resistivity_times_mean_free_path_along_worst_axis_1e-16_ohm_m2": 47.6}, "ground_state": {"method": "r²SCAN+rVV10", "program": "dft", "energy_above_hull_meV_per_atom": 12, "magnetic_order": "none"}, "notes_on_the_results": {"notes": ["The plasma frequency is 3.72 eV along b, 3.37 at 15° from [101] and 2.38 at 27° from [10−1], with a root mean square of 3.21. On their own k-mesh, these sums have 0.37 states per eV and atom at the Fermi level.", "The resistivity times λ is 20.5 × 10⁻¹⁶ Ω m² along b, 24.1 at 15° from [101] and 47.6 at 26° from c, with a harmonic mean of 26.9."]}, "run_times": {"this_property": ["r²SCAN+rVV10 single point with band energies, 20 runs (12 atoms, 160 k-points): from 14 s (bands at 85 k-points) to 1.8 min (bands at 1,662 k-points) on 16 vCPUs, summing to 19 min.", "BoltzTraP2, band interpolation and Boltzmann transport, 4 runs (12 atoms, 5 bands): from 4 s (205 irreducible k-points) to 8 s (1,453 irreducible k-points) on 4 vCPUs (Intel Xeon), summing to 23 s.", "BoltzTraP2, band interpolation and Boltzmann transport, 2 runs (12 atoms, 5 bands): 49 s (4,521 irreducible k-points) and 8.0 min (13,300 irreducible k-points) on 32 vCPUs (AMD EPYC).", "Together these used 9.7 vCPU-hours."]}}